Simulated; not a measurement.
{"reaction": "Mn(iPr-amd)2 + NH3 → Mn(NH2)(iPr-amd) + HiPr-amd", "what": "Exchange of iPr-amd in bis(N,N'-diisopropylacetamidinato)manganese with NH3, in the gas", "ligands": {"iPr-amd": "N,N'-diisopropylacetamidinato", "NH2": "amido"}, "about": "Each species is calculated as one uncharged molecule in vacuum, in its lowest form found, whatever its form in a real solid, liquid or vapour. Molecules are chosen to fill series, and some have never been made.", "series": ["Exchange of iPr-amd in M(iPr-amd)2 with NH3, in the gas", "Exchange of X in MnX2 with NH3, in the gas", "Exchange of iPr-amd in Mn(iPr-amd)2 with a co-reactant, in the gas"], "method": {"program": "The DFT code, in Gaussian basis sets, with all electrons and scalar relativity (X2C).", "structures": "Shapes, conformers and spins were searched with the learned potential OrbMol-v2. The lowest few of each spin were then relaxed in PBE0-D3(BJ), which also gave the harmonic vibrations. That used x2c-TZVPPall on C and H, and the energies' basis on other atoms.", "energies": "Single points on those structures, each with a search for lower electronic states, in x2c-TZVPPall (quadruple zeta from K on) with added diffuse functions, and with no counterpoise correction. Open shells are unrestricted, and so is a singlet where that lowers it. Each species has the spin that is lowest in ωB97M-V, which is the main method. ωB97M(2) is a double hybrid. Its second-order term can fail badly for a partly filled d shell, above all in the first row.", "thermal_terms": "An ideal gas at 1 bar, of rigid rotors with PBE0-D3(BJ)'s unscaled harmonic vibrations. The entropy of modes under about 100 cm⁻¹ is damped by Grimme's formula. Only one conformer counts, so entropies and free energies of floppy molecules are rough. All the methods share these terms, and the spin–orbit shift.", "charges_and_bond_orders": "Intrinsic charges and spin populations come from the DFT code's own form of intrinsic atomic orbitals, and bond orders are Wiberg–Mayer indices in similar orbitals.", "spin_orbit_coupling": "Only degenerate radicals' first-order lowering is counted, from their PBE0 orbitals, or for a free atom from the DFT code's built-in PBE atom."}, "check_against_measurements": "This reaction counts as unchecked, as the check had too few cases like it. On 30 measured exchange enthalpies (nearly all the mean, per ligand, of replacing all of a centre's halides, methyls or hydrides with HF or water), ωB97M-V is off by a mean of 5 kJ/mol (11%), and passes the marks that were set beforehand.", "check_of_the_search": "Of 139 random reactions that were searched again, with 2.5 times the effort and other random starts, 0 of 263 species and 2 of 32 saddles came out over 4 kJ/mol lower. The largest fall in a barrier was 41 kJ/mol (13%). The reaction enthalpies moved by a mean of 0.1 kJ/mol (0.04%). That leaves out 1 whose repeat hadn't ended.", "products_less_reactants": {"enthalpy_at_298_K_kJ_per_mol": {"ωB97M-V": 93.8, "PBE0-D3(BJ)": 92.1, "r²SCAN-D4": 89.8, "ωB97M(2)": 96.5}, "agreement": "The 4 values agree on its sign. They span 7 kJ/mol, or 7% of ωB97M-V's.", "its_parts_kJ_per_mol": {"ωB97M-V electronic energy": 93.7, "spin–orbit shift": 0.0, "PBE0-D3(BJ) zero-point energy": 3.6, "heating to 298 K": -3.5}, "PBE0-D3(BJ)_entropy_at_298_K_J_per_mol_K": 55, "ωB97M-V_Gibbs_energy_at_1_bar_kJ_per_mol": {"298 K": 77, "500 K": 64, "700 K": 49}, "D3(BJ)_dispersion's_part_of_PBE0's_value_kJ_per_mol": 18.8}, "barrier": {"path": "One step, in the reactant's spin, in which one molecule of the co-reactant binds to the centre, and passes a hydrogen to the leaving ligand's donor atom. No other mechanism was searched, and one may be faster. Any complex of the two reactants isn't calculated here. Where a Lewis acid meets a base such as NH3 or H2O, the barrier from their complex can be higher by 100 kJ/mol or more.", "search": "It's the lowest found in 48 tries with the learned potential OrbMol-v2, refined in PBE0-D3(BJ). Only the potential's own saddle, which lies close by, was followed downhill to both sides.", "check_against_measurements": "This kind of step is unchecked, as the check had no such case. A check on 9 measured activation energies (of β-hydride elimination from alkyls of B, Al and Ga, and of the decay of SiH4, Si2H6 and GeH4) missed its marks, as only 5 gave a saddle in PBE0. With ωB97M-V added for such saddles, 9 of the same cases give one, and ωB97M-V is off by a mean of 10 kJ/mol (6.3%), and most on Si2H6, whose saddle lies under its products. Its changes between like molecules are 83% off, and too few are clear for a verdict.", "notes": ["The saddle lies below the separate reactants, which first bind to each other.", "In enthalpy the saddle lies below the separate products, so parting those takes more than this barrier."], "from_the_separate_reactants_to_the_saddle_without_tunnelling": {"enthalpy_at_298_K_kJ_per_mol": {"ωB97M-V": -11.0, "PBE0-D3(BJ)": -20.5, "r²SCAN-D4": -21.7, "ωB97M(2)": -7.7}, "agreement": "The 4 values agree on its sign. They span 14 kJ/mol, or 127% of ωB97M-V's.", "its_parts_kJ_per_mol": {"ωB97M-V electronic energy": -4.4, "spin–orbit shift": 0.0, "PBE0-D3(BJ) zero-point energy": -0.7, "heating to 298 K": -5.9}, "PBE0-D3(BJ)_entropy_at_298_K_J_per_mol_K": -172, "ωB97M-V_Gibbs_energy_at_1_bar_kJ_per_mol": {"298 K": 40, "500 K": 75, "700 K": 108}, "D3(BJ)_dispersion's_part_of_PBE0's_value_kJ_per_mol": -23.4}, "saddle_in_PBE0-D3(BJ)": {"imaginary_wavenumber_cm⁻¹": 1054, "breaking": [{"bond": "N–H", "length_Å": 1.326, "order": 0.43}, {"bond": "Mn–N", "length_Å": 3.062, "order": 0.0}], "forming": [{"bond": "N–H", "length_Å": 1.26, "order": 0.46}, {"bond": "Mn–N", "length_Å": 2.073, "order": 0.38}], "moving_hydrogen's_intrinsic_charge_e": 0.28, "centre's_intrinsic_charge_e": 1.29, "atoms_Å": "Mn 0.000 0.000 0.000; C 1.518 1.248 -3.397; C 0.112 0.664 -3.314; C -0.929 1.776 -3.312; N -0.024 -0.120 -2.118; C -0.156 -1.432 -2.084; C -0.251 -2.269 -3.328; N -0.198 -1.929 -0.851; C -0.372 -3.329 -0.555; C 0.940 -4.101 -0.656; C -0.966 -3.463 0.837; H 1.715 1.858 -2.511; H 2.266 0.454 -3.429; H 1.638 1.876 -4.283; H -0.053 0.050 -4.208; H -0.798 2.399 -2.423; H -0.836 2.413 -4.194; H -1.938 1.361 -3.286; H 0.687 -2.221 -3.885; H -1.038 -1.894 -3.983; H -0.457 -3.312 -3.104; H -1.089 -3.784 -1.254; H 1.670 -3.694 0.047; H 0.796 -5.160 -0.427; H 1.366 -4.023 -1.658; H -1.131 -4.510 1.099; H -0.291 -3.031 1.581; H -1.919 -2.933 0.901; C 1.053 4.819 -0.645; C 0.734 4.299 0.753; C -0.642 4.774 1.194; N 0.763 2.855 0.801; C 1.868 2.129 0.877; C 3.210 2.792 1.070; N 1.776 0.814 0.792; C 2.940 -0.036 0.969; C 3.434 -0.554 -0.376; C 2.581 -1.190 1.894; H 1.029 5.911 -0.675; H 2.039 4.489 -0.978; H 0.319 4.439 -1.359; H 1.460 4.725 1.457; H -0.873 4.419 2.199; H -0.690 5.864 1.190; H -1.413 4.397 0.519; H 3.589 2.590 2.074; H 3.938 2.400 0.360; H 3.157 3.868 0.944; H 3.757 0.515 1.445; H 2.639 -1.116 -0.875; H 4.296 -1.213 -0.253; H 3.718 0.271 -1.032; H 1.772 -1.784 1.460; H 2.247 -0.818 2.864; H 3.436 -1.851 2.048; N -1.308 1.331 0.903; H -0.319 2.213 0.868; H -2.125 1.620 0.377; H -1.619 1.169 1.852"}}, "rates": {"method": "Transition-state theory for this one path, with no tunnelling or recrossing, for a free precursor molecule in 100 Pa of the co-reactant. It's capped where the step or its reverse would outrun the collisions of hard spheres 5 Å across. Where the two bind by over about 90 kJ/mol, most of the precursor can be held as their complex, and reacts more slowly than this. It's the forward rate alone, in the high-pressure limit, so a small molecule at a reactor's pressure can be far slower, and a surface far faster. The rates aren't checked against measurements, and an error of 10 kJ/mol changes one 8-fold at 300 °C. The methods share their entropies, whose error can be tenfold too, and isn't in the spread.", "200 °C": {"log10_of_the_rate_per_s": {"ωB97M-V": -0.6, "PBE0-D3(BJ)": -0.4, "r²SCAN-D4": -0.2, "ωB97M(2)": -0.9}, "spread_across_methods_in_powers_of_ten": 0.7, "in_ωB97M-V": {"set_by": "the products' parting", "ΔH_kJ_per_mol": 94, "log10_of_the_prefactor_of_exp(−ΔH/RT)_per_s": 9.7}}, "300 °C": {"log10_of_the_rate_per_s": {"ωB97M-V": 1.3, "PBE0-D3(BJ)": 1.4, "r²SCAN-D4": 1.6, "ωB97M(2)": 1.0}, "spread_across_methods_in_powers_of_ten": 0.6, "in_ωB97M-V": {"set_by": "the products' parting", "ΔH_kJ_per_mol": 94, "log10_of_the_prefactor_of_exp(−ΔH/RT)_per_s": 9.8}}, "400 °C": {"log10_of_the_rate_per_s": {"ωB97M-V": 2.1, "PBE0-D3(BJ)": 2.7, "r²SCAN-D4": 2.9, "ωB97M(2)": 1.9}, "spread_across_methods_in_powers_of_ten": 1.0, "in_ωB97M-V": {"set_by": "the saddle", "ΔH_kJ_per_mol": -9, "log10_of_the_prefactor_of_exp(−ΔH/RT)_per_s": 1.4}}}, "species": [{"species": "Mn(iPr-amd)2", "name": "bis(N,N'-diisopropylacetamidinato)manganese", "formula": "C16H34MnN4", "spin": "sextet", "⟨S²⟩_in_ωB97M-V": 8.756, "spins_tried": ["doublet", "quartet", "sextet"], "starts_relaxed": {"by the learned potential": 66, "by DFT, until clearly higher": 6}, "in_PBE0-D3(BJ)": {"bonds_to_the_centre": [{"ligand": "iPr-amd", "count": 2, "binds": "by 2 of its 2 possible donor atoms", "distances_Å": {"Mn–N": [2.1, 2.104]}, "sum_of_those_bonds'_orders": 0.63, "ligand's_intrinsic_charge_e": -0.64}], "angles_degrees": {"N–Mn–N": [64, 135, 136, 137]}, "centre's_charge_e": {"intrinsic": 1.28, "Bader": 1.4}, "centre's_intrinsic_spin_population": 4.76, "dipole_moment_D": 0.08, "highest_filled_level_eV": -5.29, "orbital_gap_eV": 4.93, "zero_point_energy_kJ_per_mol": 1278.8, "entropy_at_298_K_J_per_mol_K": 781, "strongest_harmonic_infrared_bands_[cm⁻¹,km/mol]": [[1359, 172], [1461, 206], [1568, 1276], [3039, 192], [3117, 317]], "atoms_Å": "Mn 0.000 0.000 0.000; C 0.797 -0.496 -3.965; C -0.463 0.098 -3.342; C -0.410 1.617 -3.371; N -0.618 -0.337 -1.979; C -1.307 -1.411 -1.622; C -2.096 -2.227 -2.603; N -1.230 -1.676 -0.325; C -1.979 -2.706 0.348; C -1.252 -3.068 1.632; C -3.405 -2.256 0.643; H 1.673 -0.190 -3.389; H 0.761 -1.587 -3.959; H 0.928 -0.162 -4.997; H -1.324 -0.218 -3.946; H 0.430 1.973 -2.769; H -0.284 1.992 -4.389; H -1.325 2.042 -2.954; H -1.472 -2.518 -3.449; H -2.924 -1.635 -2.999; H -2.507 -3.125 -2.149; H -2.026 -3.615 -0.269; H -1.179 -2.191 2.281; H -1.779 -3.853 2.177; H -0.239 -3.412 1.417; H -3.965 -3.029 1.175; H -3.388 -1.355 1.261; H -3.941 -2.019 -0.278; C -0.541 4.006 0.860; C -0.806 2.780 1.727; C -2.273 2.387 1.669; N -0.016 1.654 1.302; C 1.259 1.466 1.611; C 2.036 2.337 2.554; N 1.800 0.425 0.994; C 3.137 -0.047 1.243; C 3.715 -0.597 -0.051; C 3.145 -1.114 2.333; H -1.159 4.853 1.168; H 0.506 4.308 0.917; H -0.766 3.775 -0.184; H -0.578 3.041 2.771; H -2.466 1.524 2.309; H -2.916 3.209 1.989; H -2.547 2.116 0.646; H 2.517 1.734 3.325; H 2.826 2.862 2.012; H 1.405 3.078 3.036; H 3.781 0.780 1.571; H 3.093 -1.419 -0.417; H 4.728 -0.976 0.096; H 3.738 0.175 -0.821; H 2.519 -1.957 2.029; H 2.742 -0.723 3.270; H 4.155 -1.485 2.522"}}, {"species": "NH3", "name": "ammonia", "formula": "H3N", "smiles": "N", "spin": "singlet"}, {"species": "Mn(NH2)(iPr-amd)", "name": "amido(N,N'-diisopropylacetamidinato)manganese", "formula": "C8H19MnN3", "spin": "sextet", "⟨S²⟩_in_ωB97M-V": 8.757, "spins_tried": ["doublet", "quartet", "sextet"], "starts_relaxed": {"by the learned potential": 46, "by DFT, until clearly higher": 4}, "in_PBE0-D3(BJ)": {"bonds_to_the_centre": [{"ligand": "NH2", "count": 1, "distances_Å": {"Mn–N": 1.899}, "bond_order": 0.69, "relaxed_force_constant_N_per_m": 284, "ligand's_intrinsic_charge_e": -0.64}, {"ligand": "iPr-amd", "count": 1, "binds": "by 2 of its 2 possible donor atoms", "distances_Å": {"Mn–N": [2.089, 2.094]}, "sum_of_those_bonds'_orders": 0.65, "ligand's_intrinsic_charge_e": -0.62}], "angles_degrees": {"N–Mn–N": [64, 147, 149]}, "centre's_charge_e": {"intrinsic": 1.26, "Bader": 1.35}, "centre's_intrinsic_spin_population": 4.79, "dipole_moment_D": 2.75, "highest_filled_level_eV": -5.59, "orbital_gap_eV": 4.77, "zero_point_energy_kJ_per_mol": 703.6, "entropy_at_298_K_J_per_mol_K": 562, "strongest_harmonic_infrared_bands_[cm⁻¹,km/mol]": [[632, 176], [1362, 116], [1460, 119], [1562, 706], [3120, 147]], "atoms_Å": "Mn 0.000 0.000 0.000; N 0.069 0.767 1.736; H 0.775 1.403 2.075; H -0.594 0.616 2.480; C 3.099 -0.937 -2.640; C 2.050 0.169 -2.670; C 2.624 1.469 -2.135; N 0.889 -0.178 -1.888; C -0.074 -0.993 -2.297; C -0.135 -1.605 -3.665; N -0.990 -1.230 -1.368; C -2.173 -2.022 -1.600; C -2.535 -2.757 -0.320; C -3.334 -1.152 -2.069; H 2.702 -1.870 -3.043; H 3.981 -0.661 -3.222; H 3.411 -1.124 -1.609; H 1.765 0.344 -3.717; H 1.881 2.267 -2.177; H 2.929 1.345 -1.092; H 3.499 1.779 -2.709; H 0.036 -2.682 -3.597; H -1.120 -1.460 -4.107; H 0.613 -1.184 -4.331; H -1.976 -2.776 -2.372; H -2.734 -2.040 0.481; H -3.428 -3.369 -0.456; H -1.716 -3.402 0.001; H -4.231 -1.750 -2.246; H -3.566 -0.401 -1.310; H -3.086 -0.625 -2.992"}}, {"species": "HiPr-amd", "name": "N,N'-diisopropylacetamidine", "formula": "C8H18N2", "smiles": "CC(=NC(C)C)NC(C)C", "spin": "singlet"}], "run_times": ["search over shapes, conformers and spins, with the learned potential OrbMol-v2, 4 runs (4 to 55 atoms): 11 to 939 s each on 4 vCPUs (AMD EPYC).", "PBE0-D3(BJ) relaxations and vibrations, in the DFT code (55 atoms): 2,834 s on 32 vCPUs (AMD EPYC).", "single points in four functionals, with PBE0's charges and bond orders, in the DFT code, 2 runs (55 to 59 atoms): 368 to 525 s each on 32 vCPUs (AMD EPYC).", "PBE0-D3(BJ) relaxations and vibrations, in the DFT code (4 atoms): 7 s on 4 vCPUs (AMD EPYC).", "single points in four functionals, with PBE0's charges and bond orders, in the DFT code (4 atoms): 15 s on 4 vCPUs (AMD EPYC).", "PBE0-D3(BJ) relaxations and vibrations, in the DFT code, 2 runs (28 to 31 atoms): 95 to 1,153 s each on 16 vCPUs (AMD EPYC).", "single points in four functionals, with PBE0's charges and bond orders, in the DFT code, 2 runs (28 to 31 atoms): 60 to 173 s each on 16 vCPUs (AMD EPYC).", "search for the saddle point, with the learned potential OrbMol-v2 (59 atoms): 3,622 s on 4 vCPUs (AMD EPYC).", "PBE0-D3(BJ) saddle search and vibrations, in the DFT code (59 atoms): 1,210 s on 32 vCPUs (AMD EPYC)."]}